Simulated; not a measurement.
{"formula": "C19H14Cl3N2ORh", "space_group": "P-1", "property": "electric field gradients and quadrupole couplings", "method": {"name": "r²SCAN+rVV10", "program": "dft", "known_error": "In our tests on 74 crystals, 83 quadrupole couplings of various elements lay typically 10% from the measured ones, and within 25% four times in five, though small ones can be far off."}, "notes": ["The gradients are for atoms at rest. Vzz is the tensor's principal value of largest size. A coupling is the size of eQVzz/h, for the isotope's tabulated quadrupole moment Q (Stone, IAEA, INDC(NDS)-0833, 2021). A site's number counts its element's sites in the structure's order.", "Our tests had no ²H, and no ¹⁴N in a molecule. Where water or a CH₃, NH₃ or NH₄ group turns, a measured coupling is an average, and can be far smaller.", "The remaining notes are on the crystal's structure and ground state.", "In a crystal of molecules, the gap in r²SCAN+rVV10 was typically 35 to 45% narrower than by G₀W₀ in our tests."], "structure": {"cell": {"a": 7.071, "b": 7.785, "c": 16.531, "alpha": 103.07, "beta": 92.73, "gamma": 95.21}, "sites": [["N", "2i", 0.1719, 0.1929, 0.4226], ["N", "2i", 0.2761, 0.6511, 0.4998], ["H", "2i", 0.0975, 0.7439, 0.3751], ["H", "2i", 0.1381, 0.7415, 0.0361], ["H", "2i", 0.1613, 0.4225, 0.0366], ["H", "2i", 0.224, 0.1423, 0.6178], ["H", "2i", 0.2378, 0.4799, 0.8324], ["H", "2i", 0.2723, 0.5967, 0.2229], ["H", "2i", 0.2824, 0.4839, 0.3512], ["H", "2i", 0.2997, 0.8886, 0.8118], ["H", "2i", 0.325, 0.6081, 0.6978], ["H", "2i", 0.3676, 0.8942, 0.9613], ["H", "2i", 0.3841, 0.1026, 0.4858], ["H", "2i", 0.3729, 0.323, 0.7658], ["H", "2i", 0.4001, 0.4151, 0.1866], ["H", "2i", 0.4853, 0.5669, 0.5668], ["Rh", "2i", 0.2664, 0.1355, 0.3008], ["C", "2i", -0.0002, 0.2601, 0.4257], ["C", "2i", 0.0198, 0.7584, 0.4309], ["C", "2i", 0.0339, 0.7244, 0.8037], ["C", "2i", 0.0429, 0.2975, 0.2827], ["C", "2i", 0.0602, 0.3575, 0.0702], ["C", "2i", 0.0769, 0.6975, 0.647], ["C", "2i", 0.0964, 0.3634, 0.1539], ["C", "2i", 0.1028, 0.7145, 0.5018], ["C", "2i", 0.1085, 0.735, 0.9705], ["C", "2i", 0.1551, 0.178, 0.565], ["C", "2i", 0.202, 0.8174, 0.8444], ["C", "2i", 0.2272, 0.3967, 0.2922], ["C", "2i", 0.2385, 0.8214, 0.9282], ["C", "2i", 0.2473, 0.155, 0.4906], ["C", "2i", 0.256, 0.6411, 0.6442], ["C", "2i", 0.265, 0.4517, 0.2117], ["C", "2i", 0.2804, 0.3465, 0.8169], ["C", "2i", 0.3153, 0.07, 0.1916], ["C", "2i", 0.3474, 0.6185, 0.5693], ["O", "2i", 0.3381, 0.0266, 0.1221], ["Cl", "2i", 0.07, 0.1964, 0.7855], ["Cl", "2i", 0.407, 0.3109, 0.9058], ["Cl", "2i", 0.4344, 0.9087, 0.332]], "relaxed_in": "r²SCAN+rVV10", "starting_structure": "a measured one from the Crystallography Open Database"}, "values": {"sites": {"N1": {"Vzz_1e21_V_per_m2": -5.09, "asymmetry": 0.07, "isotope": "14N", "quadrupole_coupling_size_MHz": 2.52, "highest_NQR_line_MHz": 1.93}, "N2": {"Vzz_1e21_V_per_m2": -9.18, "asymmetry": 0.19, "isotope": "14N", "quadrupole_coupling_size_MHz": 4.54, "highest_NQR_line_MHz": 3.62}, "H1": {"Vzz_1e21_V_per_m2": 2.78, "asymmetry": 0.03, "isotope": "2H", "quadrupole_coupling_size_MHz": 0.192, "highest_NQR_line_MHz": 0.146}, "H2": {"Vzz_1e21_V_per_m2": 2.88, "asymmetry": 0.05, "isotope": "2H", "quadrupole_coupling_size_MHz": 0.199, "highest_NQR_line_MHz": 0.152}, "H3": {"Vzz_1e21_V_per_m2": 2.86, "asymmetry": 0.06, "isotope": "2H", "quadrupole_coupling_size_MHz": 0.197, "highest_NQR_line_MHz": 0.151}, "H4": {"Vzz_1e21_V_per_m2": 2.8, "asymmetry": 0.04, "isotope": "2H", "quadrupole_coupling_size_MHz": 0.193, "highest_NQR_line_MHz": 0.147}, "H5": {"Vzz_1e21_V_per_m2": 2.7, "asymmetry": 0.04, "isotope": "2H", "quadrupole_coupling_size_MHz": 0.186, "highest_NQR_line_MHz": 0.141}, "H6": {"Vzz_1e21_V_per_m2": 2.63, "asymmetry": 0.01, "isotope": "2H", "quadrupole_coupling_size_MHz": 0.182, "highest_NQR_line_MHz": 0.137}, "H7": {"Vzz_1e21_V_per_m2": 2.71, "asymmetry": 0.04, "isotope": "2H", "quadrupole_coupling_size_MHz": 0.187, "highest_NQR_line_MHz": 0.143}, "H8": {"Vzz_1e21_V_per_m2": 2.88, "asymmetry": 0.06, "isotope": "2H", "quadrupole_coupling_size_MHz": 0.199, "highest_NQR_line_MHz": 0.152}, "H9": {"Vzz_1e21_V_per_m2": 2.89, "asymmetry": 0.06, "isotope": "2H", "quadrupole_coupling_size_MHz": 0.2, "highest_NQR_line_MHz": 0.153}, "H10": {"Vzz_1e21_V_per_m2": 2.92, "asymmetry": 0.06, "isotope": "2H", "quadrupole_coupling_size_MHz": 0.202, "highest_NQR_line_MHz": 0.154}, "H11": {"Vzz_1e21_V_per_m2": 2.79, "asymmetry": 0.07, "isotope": "2H", "quadrupole_coupling_size_MHz": 0.193, "highest_NQR_line_MHz": 0.148}, "H12": {"Vzz_1e21_V_per_m2": 2.67, "asymmetry": 0.05, "isotope": "2H", "quadrupole_coupling_size_MHz": 0.184, "highest_NQR_line_MHz": 0.14}, "H13": {"Vzz_1e21_V_per_m2": 2.75, "asymmetry": 0.01, "isotope": "2H", "quadrupole_coupling_size_MHz": 0.19, "highest_NQR_line_MHz": 0.143}, "H14": {"Vzz_1e21_V_per_m2": 2.73, "asymmetry": 0.08, "isotope": "2H", "quadrupole_coupling_size_MHz": 0.188, "highest_NQR_line_MHz": 0.145}, "Rh": {"Vzz_1e21_V_per_m2": -6.34, "asymmetry": 0.08}, "C1": {"Vzz_1e21_V_per_m2": -2.45, "asymmetry": 0.72}, "C2": {"Vzz_1e21_V_per_m2": 4.05, "asymmetry": 0.17}, "C3": {"Vzz_1e21_V_per_m2": 2.32, "asymmetry": 0.68}, "C4": {"Vzz_1e21_V_per_m2": 2.23, "asymmetry": 0.28}, "C5": {"Vzz_1e21_V_per_m2": 2.92, "asymmetry": 0.04}, "C6": {"Vzz_1e21_V_per_m2": 3.19, "asymmetry": 0.35}, "C7": {"Vzz_1e21_V_per_m2": 2.71, "asymmetry": 0.5}, "C8": {"Vzz_1e21_V_per_m2": 2.44, "asymmetry": 0.76}, "C9": {"Vzz_1e21_V_per_m2": 3.15, "asymmetry": 0.04}, "C10": {"Vzz_1e21_V_per_m2": 3.12, "asymmetry": 0.23}, "C11": {"Vzz_1e21_V_per_m2": 2.78, "asymmetry": 0.13}, "C12": {"Vzz_1e21_V_per_m2": 2.35, "asymmetry": 0.46}, "C13": {"Vzz_1e21_V_per_m2": 2.99, "asymmetry": 0.04}, "C14": {"Vzz_1e21_V_per_m2": 3.4, "asymmetry": 0.8}, "C15": {"Vzz_1e21_V_per_m2": 2.72, "asymmetry": 0.05}, "C16": {"Vzz_1e21_V_per_m2": 0.78, "asymmetry": 0.63}, "C17": {"Vzz_1e21_V_per_m2": -4.76, "asymmetry": 0.74}, "C18": {"Vzz_1e21_V_per_m2": -6.47, "asymmetry": 0.08}, "C19": {"Vzz_1e21_V_per_m2": 3.47, "asymmetry": 0.42}, "O": {"Vzz_1e21_V_per_m2": -1.08, "asymmetry": 0.73, "isotope": "17O", "quadrupole_coupling_size_MHz": 0.669, "highest_NQR_line_MHz": 0.185}, "Cl1": {"Vzz_1e21_V_per_m2": 36.5, "asymmetry": 0.07, "Vzz_axis": "towards a neighbouring C", "isotope": "35Cl", "quadrupole_coupling_size_MHz": 72.2, "highest_NQR_line_MHz": 36.1}, "Cl2": {"Vzz_1e21_V_per_m2": 36.9, "asymmetry": 0.09, "Vzz_axis": "towards a neighbouring C", "isotope": "35Cl", "quadrupole_coupling_size_MHz": 72.9, "highest_NQR_line_MHz": 36.5}, "Cl3": {"Vzz_1e21_V_per_m2": 14.6, "asymmetry": 0.34, "Vzz_axis": "towards a neighbouring Rh", "isotope": "35Cl", "quadrupole_coupling_size_MHz": 28.8, "highest_NQR_line_MHz": 14.7}}}, "ground_state": {"method": "r²SCAN+rVV10", "program": "dft", "energy_above_hull_meV_per_atom": 259, "magnetic_order": "none"}, "notes_on_the_results": {"notes": ["By Löwdin's projections, Cl1's p orbital along the axis of Vzz holds 1.26 electrons, and the two across it 1.95 each on average; Cl2's p orbital along the axis of Vzz holds 1.26 electrons, and the two across it 1.95 each on average; Cl3's p orbital along the axis of Vzz holds 1.69 electrons, and the two across it 1.94 each on average. These counts move charge from anions to cations, so they compare only between sites with like neighbours, and to about 0.03 electron. In our tests such counts followed large changes of a gradient, but not always those of about 10%."]}, "run_times": {"this_property": ["r²SCAN+rVV10 single point with electric field gradients (80 atoms, 48 k-points): 71 s on 16 vCPUs (Intel Xeon).", "r²SCAN+rVV10 single point (80 atoms, 48 k-points): 1.8 min on 16 vCPUs (Intel Xeon).", "Together these used 48 vCPU-minutes."]}}